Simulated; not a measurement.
{"series": "N on S in 2H-WS₂", "what_changes": "the dopant's concentration, and with it the shape of its ordered array", "about": "These values are gathered from the members' own records, and the series may have further members that aren't given here. A pair of members is compared in the methods that have both. The methods disagree on it if two put it in opposite orders, each by more than any stated margin, and it's otherwise too close to tell if one is within that margin. Signs are counted likewise. A percentage is null where the mean size is within the margin. Agreement between methods doesn't show that they're right.", "quantities": [{"quantity": "free electrons for each dopant, with holes negative", "methods_and_checks": ["Plane-wave PAW calculations in VASP 6.6.1 (our patched build) of ordered supercells with the undoped lattice, on r²SCAN's structures (with rVV10 in a layered host), with no spin–orbit coupling. Our own script unfolds their bands onto the host's."], "members": [{"member": "1% of the S sites (3.7×10²⁰ cm⁻³)", "note": "In r²SCAN, TASK and LAK it mixes so much with the band that its mass is rough.", "r²SCAN": -1.0, "TASK": -1.0, "LAK": -1.0}, {"member": "1.56% of the S sites (5.7×10²⁰ cm⁻³)", "note": "In r²SCAN, TASK and LAK it mixes so much with the band that its mass is rough.", "r²SCAN": -1.0, "TASK": -1.0, "LAK": -1.0}, {"member": "2.08% of the S sites (7.7×10²⁰ cm⁻³)", "note": "In HSE06 its carriers are neither clearly free nor clearly bound. In HSE06 a band edge isn't well defined. In r²SCAN, TASK and LAK it mixes so much with the band that its mass is rough.", "r²SCAN": -1.0, "TASK": -1.0, "LAK": -1.0}, {"member": "6.25% of the S sites (2.3×10²¹ cm⁻³)", "note": "In HSE06, r²SCAN, TASK and LAK its carriers are neither clearly free nor clearly bound. In HSE06, r²SCAN, TASK and LAK a band edge isn't well defined."}], "agreement": {"margin": 0.15, "all methods": {"on_each_member's_sign": {"agree": 3, "disagree": 0}, "on_each_pair's_order": {"agree": 0, "disagree": 0, "too_close_to_tell": 3}}, "TASK against r²SCAN": {"on_each_member's_sign": {"agree": 3, "disagree": 0}, "on_each_pair's_order": {"agree": 0, "disagree": 0, "too_close_to_tell": 3}, "mean_difference": 0.0, "mean_absolute_difference_as_percent_of_the_mean_size": 0.0, "mean_absolute_difference_in_changes_between_members_as_percent_of_their_mean_size": null}, "LAK against r²SCAN": {"on_each_member's_sign": {"agree": 3, "disagree": 0}, "on_each_pair's_order": {"agree": 0, "disagree": 0, "too_close_to_tell": 3}, "mean_difference": 0.0, "mean_absolute_difference_as_percent_of_the_mean_size": 0.0, "mean_absolute_difference_in_changes_between_members_as_percent_of_their_mean_size": null}}}, {"quantity": "the change in the gap between the host's band edges, at the undoped lattice, in eV", "methods_and_checks": ["Plane-wave PAW calculations in VASP 6.6.1 (our patched build) of ordered supercells with the undoped lattice, on r²SCAN's structures (with rVV10 in a layered host), with no spin–orbit coupling. Our own script unfolds their bands onto the host's. None of these functionals has the carriers' dynamical screening, which narrows a real doped crystal's gap, and only the hybrid has part of their exchange. The gap's narrowing by carriers missed our check: for Si in β-Ga₂O₃ and Zn in GaAs, HSE06 gave only about 12% of that inferred from measurements, and the meta-GGAs about 5%. For 11 isovalent dopants in tetrahedral hosts and In₂O₃, HSE06's change of gap, with the lattice free, always had the measured sign, and a median error of 0.02 eV, or 18% (15 to 34% in the meta-GGAs). It missed our check on the differences between one host's dopants. The array's shape matters. For 147 dopants in two shapes of cell, scaled to one concentration, r²SCAN's change of gap differed by a median of 0.012 eV (28% of it), and for one in ten by over 0.04 eV, or more than its own size. The edges are the host's own, at Γ and at 0.53 of the way from Γ to K, and each is the mean of any states that the dopant splits, at one k-point of the cell. Its own states, a split-off one or another valley may lie further into the gap."], "members": [{"member": "1% of the S sites (3.7×10²⁰ cm⁻³)", "note": "In r²SCAN, TASK and LAK it mixes so much with the band that its mass is rough.", "r²SCAN": -0.073, "TASK": -0.082, "LAK": -0.075}, {"member": "1.56% of the S sites (5.7×10²⁰ cm⁻³)", "note": "In r²SCAN, TASK and LAK it mixes so much with the band that its mass is rough.", "r²SCAN": -0.088, "TASK": -0.101, "LAK": -0.092}, {"member": "2.08% of the S sites (7.7×10²⁰ cm⁻³)", "note": "In HSE06 its carriers are neither clearly free nor clearly bound. In HSE06 a band edge isn't well defined. In r²SCAN, TASK and LAK it mixes so much with the band that its mass is rough.", "r²SCAN": -0.104, "TASK": -0.123, "LAK": -0.109}, {"member": "6.25% of the S sites (2.3×10²¹ cm⁻³)", "note": "In HSE06, r²SCAN, TASK and LAK its carriers are neither clearly free nor clearly bound. In HSE06, r²SCAN, TASK and LAK a band edge isn't well defined."}], "agreement": {"margin": 0.01, "all methods": {"on_each_member's_sign": {"agree": 3, "disagree": 0}, "on_each_pair's_order": {"agree": 3, "disagree": 0}}, "TASK against r²SCAN": {"on_each_member's_sign": {"agree": 3, "disagree": 0}, "on_each_pair's_order": {"agree": 3, "disagree": 0}, "mean_difference": -0.0137, "mean_absolute_difference_as_percent_of_the_mean_size": 15.5, "mean_absolute_difference_in_changes_between_members_as_percent_of_their_mean_size": 32.3}, "LAK against r²SCAN": {"on_each_member's_sign": {"agree": 3, "disagree": 0}, "on_each_pair's_order": {"agree": 3, "disagree": 0}, "mean_difference": -0.00367, "mean_absolute_difference_as_percent_of_the_mean_size": 4.2, "mean_absolute_difference_in_changes_between_members_as_percent_of_their_mean_size": 9.7}}}, {"quantity": "the change in the gap once the lattice is free, in eV", "methods_and_checks": ["Plane-wave PAW calculations in VASP 6.6.1 (our patched build) of ordered supercells with the undoped lattice, on r²SCAN's structures (with rVV10 in a layered host), with no spin–orbit coupling. Our own script unfolds their bands onto the host's. None of these functionals has the carriers' dynamical screening, which narrows a real doped crystal's gap, and only the hybrid has part of their exchange. The gap's narrowing by carriers missed our check: for Si in β-Ga₂O₃ and Zn in GaAs, HSE06 gave only about 12% of that inferred from measurements, and the meta-GGAs about 5%. For 11 isovalent dopants in tetrahedral hosts and In₂O₃, HSE06's change of gap, with the lattice free, always had the measured sign, and a median error of 0.02 eV, or 18% (15 to 34% in the meta-GGAs). It missed our check on the differences between one host's dopants. The array's shape matters. For 147 dopants in two shapes of cell, scaled to one concentration, r²SCAN's change of gap differed by a median of 0.012 eV (28% of it), and for one in ten by over 0.04 eV, or more than its own size. The edges are the host's own, at Γ and at 0.53 of the way from Γ to K, and each is the mean of any states that the dopant splits, at one k-point of the cell. Its own states, a split-off one or another valley may lie further into the gap. To that is added the undoped host's change of gap, in r²SCAN+rVV10, under the strain that would free the doped cell."], "members": [{"member": "1% of the S sites (3.7×10²⁰ cm⁻³)", "note": "In r²SCAN, TASK and LAK it mixes so much with the band that its mass is rough.", "r²SCAN": -0.087, "TASK": -0.096, "LAK": -0.089}, {"member": "1.56% of the S sites (5.7×10²⁰ cm⁻³)", "note": "In r²SCAN, TASK and LAK it mixes so much with the band that its mass is rough.", "r²SCAN": -0.109, "TASK": -0.122, "LAK": -0.112}, {"member": "2.08% of the S sites (7.7×10²⁰ cm⁻³)", "note": "In HSE06 its carriers are neither clearly free nor clearly bound. In HSE06 a band edge isn't well defined. In r²SCAN, TASK and LAK it mixes so much with the band that its mass is rough.", "r²SCAN": -0.128, "TASK": -0.148, "LAK": -0.133}, {"member": "6.25% of the S sites (2.3×10²¹ cm⁻³)", "note": "In HSE06, r²SCAN, TASK and LAK its carriers are neither clearly free nor clearly bound. In HSE06, r²SCAN, TASK and LAK a band edge isn't well defined."}], "agreement": {"margin": 0.01, "all methods": {"on_each_member's_sign": {"agree": 3, "disagree": 0}, "on_each_pair's_order": {"agree": 3, "disagree": 0}}, "TASK against r²SCAN": {"on_each_member's_sign": {"agree": 3, "disagree": 0}, "on_each_pair's_order": {"agree": 3, "disagree": 0}, "mean_difference": -0.014, "mean_absolute_difference_as_percent_of_the_mean_size": 13.0, "mean_absolute_difference_in_changes_between_members_as_percent_of_their_mean_size": 26.8}, "LAK against r²SCAN": {"on_each_member's_sign": {"agree": 3, "disagree": 0}, "on_each_pair's_order": {"agree": 3, "disagree": 0}, "mean_difference": -0.00333, "mean_absolute_difference_as_percent_of_the_mean_size": 3.1, "mean_absolute_difference_in_changes_between_members_as_percent_of_their_mean_size": 7.3}}}, {"quantity": "the Fermi level's depth into the valence band, in eV", "methods_and_checks": ["Plane-wave PAW calculations in VASP 6.6.1 (our patched build) of ordered supercells with the undoped lattice, on r²SCAN's structures (with rVV10 in a layered host), with no spin–orbit coupling. Our own script unfolds their bands onto the host's. The rise of the absorption edge, or of the Fermi level over the valence edge, missed our check: for 10 donors in oxides and GaN, HSE06's was always above the measured one, by a median of 0.24 eV, or 82%, and the meta-GGAs' by 0.23 to 0.29 eV. It had the right order in 39 of the 41 pairs of one lab's samples that differ by over 0.05 eV. Between two shapes of cell, for 120 donors and acceptors in r²SCAN, the dopant's effect on the Fermi level differed by a median of 0.006 eV (2% of its depth), and for one in ten by over 0.04 eV (9%). Its effect on the mass differed by under 4% of the mass for nine in ten. "], "members": [{"member": "1% of the S sites (3.7×10²⁰ cm⁻³)", "note": "In r²SCAN, TASK and LAK it mixes so much with the band that its mass is rough.", "r²SCAN": 0.192, "TASK": 0.2, "LAK": 0.203}, {"member": "1.56% of the S sites (5.7×10²⁰ cm⁻³)", "note": "In r²SCAN, TASK and LAK it mixes so much with the band that its mass is rough.", "r²SCAN": 0.261, "TASK": 0.273, "LAK": 0.276}, {"member": "2.08% of the S sites (7.7×10²⁰ cm⁻³)", "note": "In HSE06 its carriers are neither clearly free nor clearly bound. In HSE06 a band edge isn't well defined. In r²SCAN, TASK and LAK it mixes so much with the band that its mass is rough."}], "agreement": {"margin": 0.03, "all methods": {"on_each_member's_sign": {"agree": 2, "disagree": 0}, "on_each_pair's_order": {"agree": 1, "disagree": 0}}, "TASK against r²SCAN": {"on_each_member's_sign": {"agree": 2, "disagree": 0}, "on_each_pair's_order": {"agree": 1, "disagree": 0}, "mean_difference": 0.01, "mean_absolute_difference_as_percent_of_the_mean_size": 4.4, "mean_absolute_difference_in_changes_between_members_as_percent_of_their_mean_size": 5.8}, "LAK against r²SCAN": {"on_each_member's_sign": {"agree": 2, "disagree": 0}, "on_each_pair's_order": {"agree": 1, "disagree": 0}, "mean_difference": 0.013, "mean_absolute_difference_as_percent_of_the_mean_size": 5.7, "mean_absolute_difference_in_changes_between_members_as_percent_of_their_mean_size": 5.8}}}, {"quantity": "the holes' optical mass, in free electron masses", "methods_and_checks": ["Plane-wave PAW calculations in VASP 6.6.1 (our patched build) of ordered supercells with the undoped lattice, on r²SCAN's structures (with rVV10 in a layered host), with no spin–orbit coupling. Our own script unfolds their bands onto the host's. The masses missed our check against measured plasma energies: for 10 pairs of host and dopant, HSE06's median error was 32%, and the meta-GGAs' 19 to 34%. In HSE06, Mo in In₂O₃ got no mass, and counts as a miss. P in Ge was within 1%, Sn in In₂O₃ about 10% too light, C in GaAs 45% too heavy, and Nb in SrTiO₃ 65% too light. Two labs' masses for Al in ZnO themselves differ by a factor of 1.8. Between two shapes of cell, for 120 donors and acceptors in r²SCAN, the dopant's effect on the Fermi level differed by a median of 0.006 eV (2% of its depth), and for one in ten by over 0.04 eV (9%). Its effect on the mass differed by under 4% of the mass for nine in ten."], "members": [{"member": "1% of the S sites (3.7×10²⁰ cm⁻³)", "note": "In r²SCAN, TASK and LAK it mixes so much with the band that its mass is rough.", "r²SCAN": 0.859, "TASK": 0.805, "LAK": 0.818}, {"member": "1.56% of the S sites (5.7×10²⁰ cm⁻³)", "note": "In r²SCAN, TASK and LAK it mixes so much with the band that its mass is rough.", "r²SCAN": 0.893, "TASK": 0.837, "LAK": 0.849}, {"member": "2.08% of the S sites (7.7×10²⁰ cm⁻³)", "note": "In HSE06 its carriers are neither clearly free nor clearly bound. In HSE06 a band edge isn't well defined. In r²SCAN, TASK and LAK it mixes so much with the band that its mass is rough.", "r²SCAN": 0.873, "TASK": 0.816, "LAK": 0.84}], "agreement": {"margin": 0.07, "all methods": {"on_each_member's_sign": {"agree": 3, "disagree": 0}, "on_each_pair's_order": {"agree": 0, "disagree": 0, "too_close_to_tell": 3}}, "TASK against r²SCAN": {"on_each_member's_sign": {"agree": 3, "disagree": 0}, "on_each_pair's_order": {"agree": 0, "disagree": 0, "too_close_to_tell": 3}, "mean_difference": -0.0557, "mean_absolute_difference_as_percent_of_the_mean_size": 6.4, "mean_absolute_difference_in_changes_between_members_as_percent_of_their_mean_size": null}, "LAK against r²SCAN": {"on_each_member's_sign": {"agree": 3, "disagree": 0}, "on_each_pair's_order": {"agree": 0, "disagree": 0, "too_close_to_tell": 3}, "mean_difference": -0.0393, "mean_absolute_difference_as_percent_of_the_mean_size": 4.5, "mean_absolute_difference_in_changes_between_members_as_percent_of_their_mean_size": null}}}, {"quantity": "the holes' optical mass over that of the undoped host's rigid bands with as many, less one, in %", "methods_and_checks": ["Plane-wave PAW calculations in VASP 6.6.1 (our patched build) of ordered supercells with the undoped lattice, on r²SCAN's structures (with rVV10 in a layered host), with no spin–orbit coupling. Our own script unfolds their bands onto the host's. Between two shapes of cell, for 120 donors and acceptors in r²SCAN, the dopant's effect on the Fermi level differed by a median of 0.006 eV (2% of its depth), and for one in ten by over 0.04 eV (9%). Its effect on the mass differed by under 4% of the mass for nine in ten."], "members": [{"member": "1% of the S sites (3.7×10²⁰ cm⁻³)", "note": "In r²SCAN, TASK and LAK it mixes so much with the band that its mass is rough.", "r²SCAN": 22.0, "TASK": 19.0, "LAK": 19.0}, {"member": "1.56% of the S sites (5.7×10²⁰ cm⁻³)", "note": "In r²SCAN, TASK and LAK it mixes so much with the band that its mass is rough.", "r²SCAN": 21.0, "TASK": 17.0, "LAK": 18.0}, {"member": "2.08% of the S sites (7.7×10²⁰ cm⁻³)", "note": "In HSE06 its carriers are neither clearly free nor clearly bound. In HSE06 a band edge isn't well defined. In r²SCAN, TASK and LAK it mixes so much with the band that its mass is rough.", "r²SCAN": 13.0, "TASK": 10.0, "LAK": 11.0}], "agreement": {"margin": 8.0, "all methods": {"on_each_member's_sign": {"agree": 3, "disagree": 0}, "on_each_pair's_order": {"agree": 0, "disagree": 0, "too_close_to_tell": 3}}, "TASK against r²SCAN": {"on_each_member's_sign": {"agree": 3, "disagree": 0}, "on_each_pair's_order": {"agree": 1, "disagree": 0, "too_close_to_tell": 2}, "mean_difference": -3.33, "mean_absolute_difference_as_percent_of_the_mean_size": 17.9, "mean_absolute_difference_in_changes_between_members_as_percent_of_their_mean_size": null}, "LAK against r²SCAN": {"on_each_member's_sign": {"agree": 3, "disagree": 0}, "on_each_pair's_order": {"agree": 0, "disagree": 0, "too_close_to_tell": 3}, "mean_difference": -2.67, "mean_absolute_difference_as_percent_of_the_mean_size": 14.3, "mean_absolute_difference_in_changes_between_members_as_percent_of_their_mean_size": null}}}, {"quantity": "the lattice's mean linear strain over the dopants' density, in Å³", "methods_and_checks": ["r²SCAN+rVV10 in VASP 6.6.1 (our patched build): the stress of an ordered supercell, relaxed at the undoped lattice, over the host's stiffness. Against measured lattices, for 17 dopants in Si, Ge, diamond, GaAs, GaSb and two oxides, the median error in the strain over the dopants' density was 0.25 Å³, or 9%, with every sign right, which passed our check. In those oxides, Nb's in SrTiO₃ was 1% too large, and Sn's in In₂O₃ 37% too small. It has no layered host."], "members": [{"member": "1% of the S sites (3.7×10²⁰ cm⁻³)", "note": "In r²SCAN, TASK and LAK it mixes so much with the band that its mass is rough.", "r²SCAN+rVV10": -3.23}, {"member": "1.56% of the S sites (5.7×10²⁰ cm⁻³)", "note": "In r²SCAN, TASK and LAK it mixes so much with the band that its mass is rough.", "r²SCAN+rVV10": -3.12}, {"member": "2.08% of the S sites (7.7×10²⁰ cm⁻³)", "note": "In HSE06 its carriers are neither clearly free nor clearly bound. In HSE06 a band edge isn't well defined. In r²SCAN, TASK and LAK it mixes so much with the band that its mass is rough.", "r²SCAN+rVV10": -2.91}, {"member": "6.25% of the S sites (2.3×10²¹ cm⁻³)", "note": "In HSE06, r²SCAN, TASK and LAK its carriers are neither clearly free nor clearly bound. In HSE06, r²SCAN, TASK and LAK a band edge isn't well defined.", "r²SCAN+rVV10": -1.67}]}, {"quantity": "the strain across c over the dopants' density, in Å³", "methods_and_checks": ["r²SCAN+rVV10 in VASP 6.6.1 (our patched build): the stress of an ordered supercell, relaxed at the undoped lattice, over the host's stiffness. Against measured lattices, for 17 dopants in Si, Ge, diamond, GaAs, GaSb and two oxides, the median error in the strain over the dopants' density was 0.25 Å³, or 9%, with every sign right, which passed our check. In those oxides, Nb's in SrTiO₃ was 1% too large, and Sn's in In₂O₃ 37% too small. It has no layered host."], "members": [{"member": "1% of the S sites (3.7×10²⁰ cm⁻³)", "note": "In r²SCAN, TASK and LAK it mixes so much with the band that its mass is rough.", "r²SCAN+rVV10": -1.12}, {"member": "1.56% of the S sites (5.7×10²⁰ cm⁻³)", "note": "In r²SCAN, TASK and LAK it mixes so much with the band that its mass is rough.", "r²SCAN+rVV10": -1.12}, {"member": "2.08% of the S sites (7.7×10²⁰ cm⁻³)", "note": "In HSE06 its carriers are neither clearly free nor clearly bound. In HSE06 a band edge isn't well defined. In r²SCAN, TASK and LAK it mixes so much with the band that its mass is rough.", "r²SCAN+rVV10": -1.2}, {"member": "6.25% of the S sites (2.3×10²¹ cm⁻³)", "note": "In HSE06, r²SCAN, TASK and LAK its carriers are neither clearly free nor clearly bound. In HSE06, r²SCAN, TASK and LAK a band edge isn't well defined.", "r²SCAN+rVV10": -1.66}]}, {"quantity": "the strain along c over the dopants' density, in Å³", "methods_and_checks": ["r²SCAN+rVV10 in VASP 6.6.1 (our patched build): the stress of an ordered supercell, relaxed at the undoped lattice, over the host's stiffness. Against measured lattices, for 17 dopants in Si, Ge, diamond, GaAs, GaSb and two oxides, the median error in the strain over the dopants' density was 0.25 Å³, or 9%, with every sign right, which passed our check. In those oxides, Nb's in SrTiO₃ was 1% too large, and Sn's in In₂O₃ 37% too small. It has no layered host."], "members": [{"member": "1% of the S sites (3.7×10²⁰ cm⁻³)", "note": "In r²SCAN, TASK and LAK it mixes so much with the band that its mass is rough.", "r²SCAN+rVV10": -7.44}, {"member": "1.56% of the S sites (5.7×10²⁰ cm⁻³)", "note": "In r²SCAN, TASK and LAK it mixes so much with the band that its mass is rough.", "r²SCAN+rVV10": -7.12}, {"member": "2.08% of the S sites (7.7×10²⁰ cm⁻³)", "note": "In HSE06 its carriers are neither clearly free nor clearly bound. In HSE06 a band edge isn't well defined. In r²SCAN, TASK and LAK it mixes so much with the band that its mass is rough.", "r²SCAN+rVV10": -6.34}, {"member": "6.25% of the S sites (2.3×10²¹ cm⁻³)", "note": "In HSE06, r²SCAN, TASK and LAK its carriers are neither clearly free nor clearly bound. In HSE06, r²SCAN, TASK and LAK a band edge isn't well defined.", "r²SCAN+rVV10": -1.71}]}]}